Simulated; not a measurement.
{"material": "P4₂/mnm TaO₂(100) on P4₂/mnm V₈N(210)", "family": "joints between two conductors", "design": {"substrate": "V8N", "film": "TaO2", "fit": 1}, "method": "One abrupt interface between two stoichiometric slabs in vacuum, at 0 K, with the film strained to the substrate. Indices are on the axes of each space group's standard setting. Each crystal was relaxed beforehand in r²SCAN+rVV10 in VASP. The learned potential PET-MAD ranked its faces and endings, and with D3 chose the arrangement, and but for magnetic metals and some other magnets set the film's thinning and inner displacements and each slab's far face, which DFT holds as they are. r²SCAN+rVV10 in our DFT code (PAW, 480 eV, dipole correction) relaxed up to 6 Å on each side of the interface, and the same atoms of each slab alone, for up to three pairs of endings. The values are those of the pair with the highest work of separation less the cost of its two cuts, which is the potential's less what the bare slabs gain in DFT.", "check_against_measurements": {"summary": "The works were compared with published values for 30 pairs. The 6 pairs of solid elements, whose values rest on estimated surface energies, were 0.27 J/m² off (root mean square), but the 24 of a metal on a carbide, nitride or boride, mostly measured as liquid drops and then raised by 28% (the median by which the solid metals' calculated surface energies exceed their liquids' measured surface tensions), were 1.3 J/m² too high on average, and their differences hardly beat predicting none (1.15 against 1.26 J/m²). The work functions of 41 faces, nearly all of elements, were 0.31 eV off, and 0.11 eV too low on average. Works between other compounds, and the distance, are unchecked. About a fifth of the library was added after this comparison: most of its magnets, ordered alloys and semimetals, every crystal of over 24 atoms, and those with Pr, Nd or a noble gas.", "properties": {"work of separation": {"bar": "missed, with an error in a change of 1.18 J/m², against a bar of 0.45 and 1.44 for predicting no change", "least_change_taken_as_resolved": "1.45 J/m²"}, "contact potential": {"bar": "missed, with an error in a change of 0.41 eV, against a bar of 0.30 and 0.82 for predicting no change", "least_change_taken_as_resolved": "0.45 eV"}}}, "warnings": ["Nothing tests how far the two crystals would react in time, or whether this interface could be grown. Other faces, endings or oxygen contents can give very different values."], "substrate": {"formula": "V8N", "space_group": "P4_2/mnm", "lattice_lengths_A": [8.673, 8.673, 2.954], "face": "(210)", "cells_in_the_ending": 1, "outer_planes_before_relaxing": "V₄, N at 0.6 Å, V₄ at 1.1 Å, V₃ at 2.0 Å", "on_the_relaxed_bare_face": "each element's outermost atom lies at a depth of 0.0 Å for V and 0.2 Å for N", "bare_work_function_eV": 3.9}, "film": {"formula": "TaO2", "space_group": "P4_2/mnm", "lattice_lengths_A": [4.948, 4.948, 2.853], "face": "(100)", "cells_in_the_ending": 1, "outer_planes_before_relaxing": "O, Ta at 1.1 Å, O at 2.1 Å, O at 2.5 Å", "on_the_relaxed_bare_face": "each element's outermost atom lies at a depth of 0.0 Å for O and 1.1 Å for Ta", "note": "The lattice lengths are the unstrained crystal's, and the bare levels the strained film's.", "bare_work_function_eV": 3.97}, "fit": "4 cells of TaO₂(100) on 1 of V₈N(210), with [001] along [001], in 57.3 Å² and 114 atoms; the film is strained by +3.5% and −2.0% in the plane and −1.3% along its normal", "values": {"work_of_separation_J_per_m2": 4.31, "shortest_distance_across_A": 1.93, "contact_potential_eV": 0.07}, "standard_errors": {}, "definitions": {"work_of_separation_J_per_m2": "The energy to part the interface into two relaxed slabs, with the film still strained.", "shortest_distance_across_A": "The shortest distance between an atom of the substrate and one of the film.", "contact_potential_eV": "The film's work function less the substrate's, on the bare faces that join."}, "search": ["the learned potential PET-MAD, with D3's dispersion, relaxed 48 placings of 3 pairs of endings, and has a work of separation of 4.21 J/m² for this one", "V₈N ends, before relaxing and in one cell of its face, in V₄, N at 0.6 Å, V₄ at 1.1 Å, V₃ at 2.0 Å", "TaO₂ ends, before relaxing and in one cell of its face, in O, Ta at 1.1 Å, O at 2.1 Å, O at 2.5 Å"], "other_endings": ["in the same DFT with V₈N ending in V₂, V₃ at 0.8 Å, V₂N at 1.4 Å, V₃ at 1.9 Å (the cut goes through a plane of V₄, and leaves it partly filled, with V₂), which ranks 0.51 J/m² behind: contact potential −0.22 eV and work of separation 3.79 J/m², with a bare work function of 4.19 eV for V₈N and O–V nearest across (its joined cell's furthest atom, of O, moved 0.76 Å)", "in the same DFT with V₈N ending in V₂, N at 0.4 Å, V₄ at 0.9 Å, V₃ at 1.8 Å (the cut goes through a plane of V₄, and leaves it partly filled, with V₂), which ranks 0.76 J/m² behind: contact potential −0.15 eV and work of separation 3.55 J/m², with a bare work function of 4.12 eV for V₈N and O–V nearest across (its joined cell's furthest atom, of O, moved 1.59 Å; less sure, for a rearranged joined cell)"], "bonding": "shortest distance across 1.93 Å (O–V, the film's atom first); contacts within 1.17 times their covalent radii and 0.7 Å of both atoms' shortest: O–V 24.4 per nm² at 1.93–2.38 Å, Ta–N 1.7 per nm² at 2.06 Å, Ta–V 7.0 per nm² at 2.66–3.26 Å", "structure": {"cell_A": [[2.954, 0.0, 0.0], [0.0, 19.393, 0.0], [0.0, 0.0, 36.0]], "symbols": "V V V V N V V V V V V V V N V V V V V V V V N V V V V V V V V N V V V V V V V V N V V V V V V V V N V V V V O Ta O O Ta O O Ta O O Ta O O Ta O O Ta O O Ta O O Ta O O Ta O O Ta O O Ta O O Ta O O Ta O O Ta O O Ta O O Ta O O Ta O O Ta O O Ta O O Ta O", "substrate_atoms": 54, "positions_from_the_learned_potential_A": [[1.47, 11.55, 6.58], [1.48, 1.35, 6.79], [2.95, 6.09, 6.81], [2.95, 15.98, 6.94], [1.47, 9.78, 7.01], [2.95, 3.31, 7.19], [2.95, 13.21, 7.62], [1.48, 17.93, 7.61], [1.48, 7.97, 7.58], [2.95, 10.21, 8.3], [0.0, 0.56, 8.49], [1.47, 5.25, 8.62], [1.47, 15.09, 8.61], [2.95, 3.84, 9.0], [1.48, 12.16, 9.39], [1.48, 2.55, 9.44], [2.95, 7.26, 9.5], [2.95, 17.04, 9.57], [1.48, 19.25, 10.33], [1.48, 9.16, 10.34], [2.95, 13.98, 10.43], [2.95, 4.49, 10.82], [1.48, 17.44, 10.95], [0.0, 11.02, 11.04], [0.0, 1.52, 11.44], [1.48, 6.38, 11.47], [1.48, 15.62, 11.53], [0.0, 17.88, 12.24], [2.95, 8.3, 12.31], [1.49, 12.95, 12.41], [1.47, 3.37, 12.48], [0.02, 11.63, 12.84], [1.48, 0.51, 13.26], [1.5, 10.33, 13.31], [2.95, 14.95, 13.4], [2.92, 5.39, 13.48], [1.45, 7.7, 14.23], [1.46, 16.87, 14.21], [0.0, 2.35, 14.32], [0.04, 12.27, 14.63], [1.42, 5.86, 14.77], [0.01, 18.76, 14.92], [0.02, 9.33, 15.35], [1.48, 14.09, 15.39], [1.46, 4.08, 15.44], [2.89, 6.32, 16.07], [2.9, 15.93, 16.06], [1.56, 1.25, 16.19], [1.57, 11.14, 16.2], [0.04, 19.3, 16.79], [1.48, 8.37, 17.28], [1.46, 17.91, 16.98], [2.91, 3.5, 17.32], [0.02, 13.19, 17.36], [2.23, 0.34, 29.42], [0.75, 0.76, 28.23], [2.23, 16.52, 27.5], [0.75, 18.83, 26.87], [2.23, 17.71, 25.85], [0.76, 16.59, 24.89], [2.23, 19.06, 24.42], [0.76, 0.71, 23.41], [2.22, 16.34, 22.5], [0.78, 18.7, 21.96], [2.31, 17.63, 20.97], [0.84, 16.52, 20.18], [1.88, 18.95, 19.51], [0.36, 0.75, 18.63], [2.79, 16.76, 17.88], [2.23, 14.88, 29.42], [0.75, 15.3, 28.23], [2.23, 11.68, 27.5], [0.75, 13.98, 26.87], [2.23, 12.86, 25.85], [0.76, 11.74, 24.89], [2.23, 14.21, 24.42], [0.76, 15.25, 23.41], [2.24, 11.53, 22.5], [0.74, 13.88, 21.91], [2.2, 12.8, 20.95], [0.7, 11.64, 20.25], [2.68, 14.05, 19.31], [1.25, 15.29, 18.38], [1.67, 11.87, 18.02], [2.23, 10.03, 29.42], [0.75, 10.45, 28.23], [2.23, 6.83, 27.5], [0.75, 9.13, 26.87], [2.23, 8.01, 25.85], [0.76, 6.9, 24.89], [2.23, 9.37, 24.42], [0.76, 10.41, 23.41], [2.22, 6.67, 22.49], [0.76, 9.02, 21.9], [2.26, 7.93, 20.94], [0.8, 6.78, 20.19], [1.78, 9.14, 19.3], [0.25, 10.4, 18.44], [2.79, 7.01, 17.9], [2.23, 5.19, 29.42], [0.75, 5.61, 28.23], [2.23, 1.98, 27.5], [0.75, 4.28, 26.87], [2.23, 3.16, 25.85], [0.76, 2.05, 24.89], [2.23, 4.52, 24.42], [0.76, 5.56, 23.41], [2.24, 1.84, 22.51], [0.74, 4.21, 21.92], [2.2, 3.14, 20.99], [0.7, 1.96, 20.27], [2.66, 4.32, 19.32], [1.24, 5.56, 18.4], [1.75, 2.11, 18.01]], "relaxed_positions_A": [[1.47, 11.55, 6.58], [1.48, 1.35, 6.79], [2.95, 6.09, 6.81], [2.95, 15.98, 6.94], [1.47, 9.78, 7.01], [2.95, 3.31, 7.19], [2.95, 13.21, 7.62], [1.48, 17.93, 7.61], [1.48, 7.97, 7.58], [2.95, 10.21, 8.3], [0.0, 0.56, 8.49], [1.47, 5.25, 8.62], [1.47, 15.09, 8.61], [2.95, 3.84, 9.0], [1.48, 12.16, 9.39], [1.48, 2.55, 9.44], [2.95, 7.26, 9.5], [2.95, 17.04, 9.57], [1.48, 19.25, 10.33], [1.48, 9.16, 10.34], [2.95, 13.98, 10.43], [2.95, 4.49, 10.82], [1.48, 17.44, 10.95], [0.0, 11.02, 11.04], [0.0, 1.52, 11.44], [1.48, 6.38, 11.47], [1.48, 15.62, 11.53], [0.0, 17.88, 12.24], [2.93, 8.3, 12.3], [1.5, 12.94, 12.39], [1.45, 3.38, 12.49], [0.02, 11.63, 12.85], [1.5, 0.52, 13.24], [1.5, 10.33, 13.33], [2.96, 14.94, 13.43], [2.88, 5.4, 13.5], [1.42, 7.7, 14.25], [1.48, 16.87, 14.22], [-0.02, 2.38, 14.28], [0.05, 12.27, 14.65], [1.38, 5.86, 14.79], [0.04, 18.78, 14.87], [0.02, 9.33, 15.37], [1.49, 14.13, 15.41], [1.39, 4.08, 15.49], [2.83, 6.3, 16.1], [2.92, 15.93, 16.09], [1.58, 1.27, 16.11], [1.59, 11.16, 16.23], [0.12, 19.35, 16.73], [1.53, 8.35, 17.29], [1.56, 18.02, 16.96], [2.79, 3.42, 17.33], [0.04, 13.17, 17.38], [2.25, 0.28, 29.5], [0.78, 0.7, 28.31], [2.25, 16.46, 27.58], [0.78, 18.77, 26.94], [2.26, 17.64, 25.93], [0.78, 16.53, 24.97], [2.25, 19.0, 24.5], [0.78, 0.65, 23.49], [2.24, 16.25, 22.58], [0.87, 18.57, 22.15], [2.41, 17.56, 21.08], [0.93, 16.46, 20.21], [2.02, 18.99, 19.83], [0.48, 0.53, 18.68], [2.79, 16.78, 17.92], [2.25, 14.82, 29.5], [0.78, 15.24, 28.31], [2.25, 11.61, 27.58], [0.78, 13.92, 26.94], [2.26, 12.8, 25.93], [0.78, 11.68, 24.97], [2.25, 14.15, 24.5], [0.78, 15.19, 23.49], [2.26, 11.45, 22.56], [0.74, 13.83, 22.0], [2.2, 12.75, 20.99], [0.68, 11.57, 20.26], [2.68, 14.03, 19.4], [1.27, 15.28, 18.42], [1.69, 11.85, 18.08], [2.25, 9.97, 29.5], [0.78, 10.39, 28.31], [2.25, 6.77, 27.58], [0.78, 9.07, 26.94], [2.26, 7.95, 25.93], [0.78, 6.83, 24.97], [2.25, 9.3, 24.5], [0.78, 10.34, 23.49], [2.23, 6.59, 22.53], [0.78, 8.97, 21.98], [2.28, 7.87, 20.99], [0.82, 6.72, 20.19], [1.8, 9.12, 19.37], [0.27, 10.36, 18.46], [2.7, 6.92, 17.95], [2.25, 5.12, 29.5], [0.78, 5.54, 28.31], [2.25, 1.92, 27.58], [0.78, 4.22, 26.94], [2.26, 3.1, 25.93], [0.78, 1.99, 24.97], [2.25, 4.46, 24.5], [0.78, 5.5, 23.49], [2.28, 1.73, 22.53], [0.76, 4.14, 21.99], [2.21, 3.07, 21.01], [0.73, 1.93, 20.24], [2.6, 4.28, 19.39], [1.17, 5.47, 18.41], [1.87, 1.87, 18.02]], "largest_force_eV_per_A": 0.033}, "run_times": ["structure search with the learned potential PET-MAD and D3 (114 atoms): 457 s on 16 vCPUs (AMD EPYC).", "r²SCAN+rVV10 relaxation of a slab in our DFT code, 7 runs (54 to 114 atoms): 84 to 1,290 s each on 16 vCPUs (AMD EPYC, Intel Xeon).", "r²SCAN+rVV10 single point of a slab in our DFT code, 7 runs (54 to 114 atoms): 45 to 283 s each on 16 vCPUs (AMD EPYC, Intel Xeon)."]}